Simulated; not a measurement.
{"formula": "NbCoRuGa", "space_group": "F-43m", "property": "relaxed structure and formation energy", "method": {"name": "r²SCAN", "program": "dft", "known_error": "On magnetic metals in our tests, it missed measured formation enthalpies by 0.08 eV per atom and volumes by 2% on average. Its competing phases and elements may have used any of our builds. Put on one zero, their energies agreed within 0.13 meV per atom in nine of ten, but about one magnetic run in fifty ended in another state."}, "notes": ["A learned potential took the relaxation's first steps, and DFT finished it. No distortion of lower symmetry was looked for, except any that an order of spins or orbitals brings, so the crystal may be unstable against one.", "The hull is built from a list of measured and predicted phases of these elements, in the same method. Most of those were relaxed by a learned potential and then loosely by DFT, which in a few left the potential's cell as it was.", "In our tests the cohesive energies of 22 transition metals missed by 0.4 eV per atom on average, and a compound carries its elements' errors in proportion.", "The states at the Fermi level are averaged over about 0.1 eV.", "Our list of phases has no other structure of this formula, so none was compared.", "r²SCAN puts the magnetic metals Cr, Fe and Co too low in energy beside many of their compounds, so one that has been made can seem unstable, most of all where that element is among its competing phases. In our tests, the formation energies of CoSb, Co₂P, Zr₂Co, HfCo₂, FeGe, FeSi and Cr₃Si lay about 0.1 to 0.2 eV per atom above measured ones, but those of Pt's alloys with Cr or Fe (CrPt₃, FePt, FePt₃ and Fe₃Pt) lay about as far below.", "r²SCAN can give a metal moments that are too large, or that the real one lacks, and can choose the wrong order."], "values": {"formation_energy_eV_per_atom": -0.399, "energy_above_hull_meV_per_atom": 67, "cohesive_energy_eV_per_atom": 5.47, "band_gap_eV": 0.0, "states_at_fermi_level_per_eV_per_atom": 0.36, "unenhanced_sommerfeld_coefficient_mJ_per_K2_per_mol_of_atoms": 0.85, "density_g_per_cm3": 9.56, "volume_Å3_per_atom": 14.01, "magnetic_order": "antiferromagnetic", "kind_of_order_is_decided_in_this_method": true, "net_moment_μB_per_formula_unit": 0.0, "dimensions_of_bonding": 3, "is_polar": false, "nearest_neighbours_Å": {"Co–Ga": 2.63, "Nb–Co": 2.63, "Nb–Ru": 2.63}, "neighbours": {"Nb": "4 Co at 2.63 Å, 4 Ru at 2.63 Å and 6 Ga at 3.04 Å", "Co": "4 Nb at 2.63 Å, 4 Ga at 2.63 Å and 6 Ru at 3.04 Å", "Ru": "4 Nb at 2.63 Å, 4 Ga at 2.63 Å and 6 Co at 3.04 Å", "Ga": "4 Co at 2.63 Å, 4 Ru at 2.63 Å and 6 Nb at 3.04 Å"}, "lowest_mixture_of_other_formulas": [{"formula": "Co2NbGa", "space_group": "Fm-3m", "share_of_atoms": 0.5, "formation_energy_eV_per_atom": -0.344, "structure_is_from": "the Materials Project"}, {"formula": "Ru2NbGa", "space_group": "Fm-3m", "share_of_atoms": 0.5, "formation_energy_eV_per_atom": -0.587, "structure_is_from": "the Materials Project"}], "energy_above_that_mixture_meV_per_atom": 67}, "structure": {"cell": {"a": 6.075}, "sites": [["Nb", "4a", 0, 0, 0], ["Co", "4c", 0.25, 0.25, 0.25], ["Ru", "4d", 0.75, 0.75, 0.75], ["Ga", "4b", 0.5, 0.5, 0.5]], "relaxed_in": "r²SCAN", "before_relaxation": {"source": "a calculated one from the Open Quantum Materials Database", "space_group": "F-43m", "cell": {"a": 6.103}, "sites": [["Nb", "4a", 0, 0, 0], ["Co", "4c", 0.25, 0.25, 0.25], ["Ru", "4d", 0.75, 0.75, 0.75], ["Ga", "4b", 0.5, 0.5, 0.5]]}}, "notes_on_the_results": {"notes": ["The formation energy is relative to bcc Nb, ferromagnetic fcc Co (lower in r²SCAN than its usual form), hcp Ru and α-Ga."]}, "run_times": {"relaxation_and_ground_state": ["The learned potential PET-OMat, first guess at the structure, which DFT may not use (4 atoms): 9 s on 4 vCPUs (AMD EPYC).", "r²SCAN single point, 8 runs: from 5 s (4 atoms, 8×8×8 k-mesh, light settings) to 42 s (8 atoms, 768 k-points, spin-polarised) on 4 vCPUs (AMD EPYC), summing to 2.4 min.", "r²SCAN single point (16 atoms, 432 k-points, spin-polarised): 34 s on 16 vCPUs (AMD EPYC).", "r²SCAN relaxation (4 atoms, 9×9×9 k-mesh, spin-polarised, 4 steps): 11 s on 4 vCPUs (AMD EPYC).", "r²SCAN relaxation, 3 runs (spin-polarised): from 9 s (4 atoms, 16×16×16 k-mesh, 2 steps) to 29 s (16 atoms, 200 k-points, 5 steps) on 16 vCPUs (AMD EPYC), summing to 60 s.", "r²SCAN single point with band energies (8 atoms, 768 k-points, bands at 193 k-points, spin-polarised): 27 s on 16 vCPUs (AMD EPYC).", "Together these used 43 vCPU-minutes."]}}